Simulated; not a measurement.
{"material": "amorphous B₆₂La₂₄Si₇Ti₇ oxide", "nominal_atomic_percent": {"B": 24.12, "La": 9.34, "O": 61.09, "Si": 2.72, "Ti": 2.72}, "how_its_cells_were_made": "The learned potential PET-MAD-S 1.6 cooled 6 melts of about 102 atoms (starting temperature 3100 to 3700 K) at 84 to 100 K/ps, with its pressure corrected to DFT's, to 45% of their starting temperature, and then to 300 K in a few ps. VASP, in r²SCAN+rVV10 without spin, then relaxed each glass's atoms and volume at 0 K. Springs kept the hot anions from pairing. So fast a quench leaves more disorder than a real glass has, and the composition may really crystallise or unmix.", "caution": "Some of these results are doubtful; see the notes after them.", "cell": "Number 4 of 6. One cell's values scatter about the glass's.", "atoms_in_the_cell": {"B": 25, "La": 9, "O": 63, "Si": 3, "Ti": 3}, "structure": {"method": "A learned potential's quench, last relaxed in r²SCAN+rVV10 by our DFT code.", "cubic_cell_side_angstrom": 10.783, "positions_angstrom": {"B": [[6.61, 0.96, 3.0], [2.73, 2.61, 0.52], [0.81, 5.54, 0.31], [2.23, 3.97, 4.03], [5.75, 5.04, 0.86], [9.03, 8.85, 6.3], [6.26, 7.59, 0.52], [3.81, 3.93, 2.09], [6.11, 3.49, 9.66], [8.49, 1.43, 1.23], [6.89, 7.97, 6.9], [0.64, 1.9, 4.62], [7.55, 1.57, 9.58], [4.11, 7.73, 3.23], [8.89, 7.84, 9.59], [3.92, 4.1, 8.4], [5.28, 3.47, 6.31], [4.44, 8.24, 9.89], [1.42, 10.6, 3.67], [1.59, 3.92, 9.58], [7.53, 3.51, 7.6], [8.17, 7.15, 2.02], [1.52, 1.41, 9.54], [9.76, 2.75, 3.08], [5.78, 8.9, 4.44]], "La": [[6.74, 0.39, 6.51], [8.89, 4.44, 0.14], [3.99, 10.45, 0.98], [6.32, 5.56, 4.17], [2.07, 7.06, 8.94], [10.31, 1.24, 7.54], [9.04, 10.06, 3.56], [0.89, 7.51, 2.31], [3.76, 1.2, 4.62]], "O": [[10.45, 5.67, 6.1], [2.25, 3.77, 0.09], [5.71, 6.33, 0.46], [7.21, 1.03, 1.75], [3.29, 8.31, 2.41], [3.8, 6.64, 4.07], [3.23, 8.61, 10.34], [5.08, 3.4, 4.97], [6.1, 7.07, 6.25], [0.54, 9.64, 3.37], [3.25, 6.77, 6.62], [8.26, 7.96, 7.01], [7.32, 1.11, 4.16], [8.78, 6.61, 9.75], [6.47, 4.07, 0.25], [0.46, 8.93, 0.49], [4.43, 0.93, 6.9], [6.51, 2.97, 6.81], [2.19, 4.78, 5.11], [1.24, 0.57, 4.91], [8.46, 1.87, 10.6], [1.83, 6.41, 0.43], [5.49, 8.04, 3.36], [10.43, 1.64, 3.56], [2.58, 4.46, 8.6], [0.55, 4.97, 9.81], [2.51, 0.14, 2.94], [0.5, 7.8, 7.45], [9.04, 2.64, 1.91], [9.38, 0.25, 1.33], [2.35, 1.41, 10.77], [7.77, 5.85, 2.23], [0.04, 2.54, 5.74], [9.23, 7.79, 2.58], [7.92, 4.83, 5.39], [3.29, 9.47, 7.52], [9.04, 10.21, 6.34], [5.29, 0.56, 2.99], [5.57, 8.58, 10.66], [4.53, 7.47, 8.76], [7.39, 7.96, 1.16], [8.84, 3.27, 7.23], [9.83, 3.92, 3.74], [9.02, 9.11, 9.55], [7.22, 4.09, 8.8], [4.75, 3.89, 9.44], [1.8, 2.69, 4.06], [0.37, 0.49, 9.71], [7.05, 9.25, 4.69], [6.29, 2.08, 9.62], [1.34, 7.22, 4.89], [8.05, 0.94, 8.48], [4.72, 9.3, 5.24], [4.43, 0.09, 9.51], [6.21, 9.03, 7.48], [10.67, 5.41, 1.29], [2.19, 0.96, 8.33], [4.32, 4.04, 7.09], [0.92, 2.7, 9.22], [9.83, 8.25, 5.34], [4.94, 4.72, 1.96], [3.69, 2.66, 1.53], [2.85, 4.45, 2.89]], "Si": [[3.63, 0.2, 8.15], [2.68, 6.32, 5.21], [0.11, 7.22, 6.03]], "Ti": [[10.17, 10.12, 10.71], [4.49, 8.23, 6.96], [9.55, 4.19, 5.58]]}}, "density": {"method": "The volume that VASP's r²SCAN+rVV10 gave after the learned potential's quench.", "known_error": "It was 4% from the measured density (root mean square) in 45 oxide glasses and dense films.", "g_per_cm3": 3.65}, "thermal_conductivity": {"method": "Calculated by the harmonic theory of Allen and Feldman, in r²SCAN+rVV10 without spin, by our plane-wave PAW DFT code. That relaxed the cell's atoms again at its volume, to 0.003 eV/Å, and found its force constants by perturbation theory, at 500 eV and Γ. They were interpolated to 4×4×4 wavevectors, with the long-ranged forces of the Born charges. A mode's diffusivity sums its couplings to the others by the heat flux, and we gave that sum's delta function a Gaussian's standard deviation of 1.5 meV, which is four spacings of the lower half of the modes. The modes have Bose–Einstein statistics, and the structure is frozen at every temperature. Anharmonicity, the long free paths of sound waves, any electrons' heat and a film's interfaces are left out.", "known_error": "It usually reads low, and it failed its check on films. For about 55 bulk oxide glasses at room temperature, it gave a median 0.8 of the measured value, and 0.65 to 1.1 for eight in ten. About a quarter of those were measured as diffusivities, which we multiplied by our own heat capacities. For 19 oxide and nitride films the median was 0.8 too, but that range was 0.5 to 1.6, and it predicted the changes between one laboratory's films no better than assuming none. In–Zn and In–Ga–Zn oxides read 0.45 to 0.75, and no oxide of Hf or Zr could be checked. Other temperatures are nearly unchecked, and the cold values can be much lower still, as Si₃N₄'s was at 100 K.", "cautions": ["Some of these results are doubtful; see the notes after them."], "at_300_k_w_per_m_k": 0.585, "along_x_y_and_z_at_300_k_w_per_m_k": [0.624, 0.535, 0.596], "by_temperature_w_per_m_k": {"100 K": 0.347, "150 K": 0.441, "200 K": 0.504, "250 K": 0.549, "300 K": 0.585, "400 K": 0.637, "500 K": 0.672, "600 K": 0.697}, "notes_on_the_results": {"cautions": ["In this cell, some interpolated modes away from Γ are imaginary, and are left out."]}}, "dielectric_response": {"method": "Perturbation theory in r²SCAN+rVV10 by our DFT code, on a shifted 2×2×2 mesh, with the ions' part from the harmonic modes at Γ. One soft mode can dominate that part in a cell.", "known_error": "These weren't themselves checked against measurements. In 356 oxide cells both constants were a median 2% above those of a method in VASP, whose static constant erred by about 25% against measured oxides. That one was 1.6 to 1.8 times too high for five of nine films with much La or Zr, and only 0.4 to 0.6 of the four highest measured constants, those of Nb₂O₅, SrTa₂O₆, LaLuO₃ and a bismuth borate.", "electronic_dielectric_constant": 3.05, "static_dielectric_constant": 10.5, "mean_born_charges_e": {"B": 2.33, "La": 4.08, "O": -1.87, "Si": 3.5, "Ti": 4.08}}, "notes_on_the_results": {"caution": ["In this cell, as last relaxed in r²SCAN+rVV10 by our DFT code, boron has only two neighbours within 2 Å at 1 of 25 sites. The learned potential's fast quench often leaves such atoms, which a real glass needn't have. In r²SCAN+rVV10, cells with them typically have a harmonic mode at 1,800 to 2,100 cm⁻¹, which cells without them lack."]}, "run_times": ["r²SCAN+rVV10 relaxation, perturbation theory with a field and Allen–Feldman sums in our DFT code (103 atoms): 418 s on 16 vCPUs (AMD EPYC)."]}